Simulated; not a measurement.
{"material": "Tl(0001) on HfO₂(−111) (baddeleyite structure)", "family": "metal films on oxides and halides", "design": {"metal": "Tl(0001)", "substrate": "HfO2(-111)"}, "interface": "Tl(0001) on HfO₂(−111) (baddeleyite structure)", "metal_structure": "hcp", "model": "A clean film on a clean face, at 0 K. It is strained to a common cell with at least six of its atoms to a layer, and never to a smaller one or a multiple of that, even where the two lattices match, so it usually meets the face at many different sites. The work of adhesion is the work to part them, or twice the metal's surface energy if that is less. The contact angle follows from it by the Young–Dupré equation.", "method": "r²SCAN+rVV10 with PAW at 450 eV, in the DFT code. The learned potential PET-MAD searched for the face's reconstruction and the film's placing, and DFT relaxed the lowest that it found, with the ceramic's lower half held and the film's outer layers rigid. There is no dipole correction. Each material's crystal and surface energy, and an insulator's band edges, were calculated once beforehand, and aren't among this design's timed runs.", "check_against_measurements": {"summary": "The work of adhesion was compared with published wetting, mostly read at second hand (Harding 1970, Ogino 1973, Li 1992, Gladkikh 2015, and others). Nearly all is of liquid drops, whose works were divided by 0.78, the median ratio of the liquids' measured tensions to the calculated surface energies. On 46 pairs, changes were 0.73 J/m² off, against 0.84 for predicting none, but changes of substrate alone were no better than predicting none, and Fe, Co and Ni on silica came out about 1 J/m² too low. So the least change is supported only for a change of metal. A single contact angle, fitted to all pairs, does better, at 0.60. Pairs that reacted in the laboratory were left out, though some are allowed here, such as Ti on MgO. The angle was not scored, and the height and the barrier are unchecked. Three pairs that were found later, on Y₂O₃ and BaTiO₃, were missed by 0.4 to 0.6 J/m², and leave those figures nearly as they are. Only 16 of the listed crystals were compared, so the rest are unchecked, as are films of Sb, Bi and compounds.", "properties": {"work of adhesion": {"bar": "missed, with an error in a change of 0.73 J/m² where at most 0.45 was allowed, and 73% of signs right where 80% were needed", "least_change_taken_as_resolved": "0.8 J/m²"}}, "failed": {"a work of adhesion's change between two substrates": "an error in a change of 0.68 J/m², against a bar of 0.45 and 0.60 for predicting no change"}}, "work_of_adhesion_J_per_m2": 0.52, "work_to_part_J_per_m2": 0.52, "work_to_part_before_sides_relax_J_per_m2": 0.56, "work_to_part_by_PET_MAD_J_per_m2": 0.28, "given_back_as_sides_relax_J_per_m2": {"film": 0.01, "ceramic": 0.04}, "contact_angle_degrees": 84, "metal_surface_energy_J_per_m2": 0.47, "ceramic_surface_energy_mean_of_both_faces_J_per_m2": 1.49, "first_layer_above_highest_ceramic_atom_angstrom": 2.25, "first_layer_to_nearest_ceramic_atom": {"Tl–O": {"least_angstrom": 2.49, "mean_angstrom": 3.08, "film_atoms": 12, "film_atoms_near_the_least": 3, "near_means_within_angstrom": 0.35}, "Tl–Hf": {"least_angstrom": 3.36, "mean_angstrom": 3.67, "film_atoms": 12, "film_atoms_near_the_least": 7, "near_means_within_angstrom": 0.35}}, "in_the_top_angstrom_of_a_cell_of_the_bare_face": "4 O and 1 Hf", "area_angstrom2": 131.0, "film_principal_strains": [0.07, -0.0325], "angle_as_laid_between_film_shortest_in_plane_bond_and_face_shortest_repeat_degrees": 8.5, "k_mesh": [4, 2, 1], "electron_barrier_with_HSE06_edges_eV": 1.47, "ceramic_HSE06_gap_on_its_mesh_eV": 5.71, "barrier_range_over_the_middle_atoms_eV": 0.93, "barrier_definition": "The bulk's HSE06 conduction edge, lined up on the electrostatic potential at the slab's middle atoms, less the slab's r²SCAN+rVV10 Fermi level. The range is the span of those atoms' line-ups. That span is between single sites of a thin, relaxed slab, and isn't the mean's error. In 173 test designs the innermost atoms alone moved the mean by at most about 0.25 eV.", "bulk_HSE06_and_r2SCAN_edges_seconds_on_16_CPUs": 60, "crystals": ["HfO₂ is indexed in P21/c, with a = 5.092 Å, b = 5.184 Å, c = 5.259 Å, β = 99.3°, as DFT relaxed it."], "structure_relaxed_by_PET_MAD": {"cell_angstrom": [[3.222, 6.513, 0.0], [-16.884, 6.513, 0.0], [0.0, 0.0, 30.571]], "elements": ["O", "O", "O", "O", "O", "O", "O", "O", "O", "Hf", "Hf", "Hf", "O", "O", "O", "Hf", "Hf", "Hf", "Hf", "Hf", "Hf", "O", "O", "O", "Hf", "Hf", "Hf", "O", "O", "O", "O", "O", "O", "O", "O", "O", "O", "O", "O", "O", "O", "O", "O", "O", "O", "Hf", "Hf", "Hf", "O", "O", "O", "Hf", "Hf", "Hf", "Hf", "Hf", "Hf", "O", "O", "O", "Hf", "Hf", "Hf", "O", "O", "O", "O", "O", "O", "O", "O", "O", "O", "O", "O", "O", "O", "O", "O", "O", "O", "Hf", "Hf", "Hf", "O", "O", "O", "Hf", "Hf", "Hf", "Hf", "Hf", "Hf", "O", "O", "O", "Hf", "Hf", "Hf", "O", "O", "O", "O", "O", "O", "O", "O", "O", "Tl", "Tl", "Tl", "Tl", "Tl", "Tl", "Tl", "Tl", "Tl", "Tl", "Tl", "Tl", "Tl", "Tl", "Tl", "Tl", "Tl", "Tl", "Tl", "Tl", "Tl", "Tl", "Tl", "Tl", "Tl", "Tl", "Tl", "Tl", "Tl", "Tl", "Tl", "Tl", "Tl", "Tl", "Tl", "Tl", "Tl", "Tl", "Tl", "Tl", "Tl", "Tl", "Tl", "Tl", "Tl", "Tl", "Tl", "Tl"], "positions_angstrom": [[-8.479, 8.103, 5.5], [-1.777, 8.103, 5.5], [-15.182, 8.103, 5.5], [-5.531, 8.955, 5.941], [-2.051, 2.442, 5.941], [-12.233, 8.955, 5.941], [-10.218, 5.781, 6.031], [-3.516, 5.781, 6.031], [-13.698, 12.294, 6.031], [-3.534, 8.015, 6.378], [-0.054, 1.502, 6.378], [-10.236, 8.015, 6.378], [-6.609, 3.618, 6.38], [0.093, 3.618, 6.38], [-10.089, 10.131, 6.38], [-8.599, 4.388, 6.647], [-1.897, 4.388, 6.647], [-12.079, 10.902, 6.647], [-5.298, 5.097, 6.925], [1.404, 5.097, 6.925], [-12.0, 5.097, 6.925], [-7.236, 5.974, 6.684], [-0.534, 5.974, 6.684], [-13.938, 5.974, 6.684], [-7.126, 8.026, 6.936], [-3.646, 1.513, 6.936], [-13.828, 8.026, 6.936], [-7.328, 10.174, 7.434], [-3.848, 3.661, 7.434], [-14.03, 10.174, 7.434], [-5.13, 7.061, 7.64], [1.572, 7.061, 7.64], [-11.832, 7.061, 7.64], [-9.065, 7.959, 7.983], [-2.363, 7.959, 7.983], [-15.767, 7.959, 7.983], [-8.364, 4.091, 8.615], [-1.662, 4.091, 8.615], [-11.844, 10.605, 8.615], [-5.583, 4.788, 8.985], [1.119, 4.788, 8.985], [-12.285, 4.788, 8.985], [-6.85, 8.24, 9.221], [-3.37, 1.727, 9.221], [-13.552, 8.24, 9.221], [-7.094, 10.426, 9.527], [-3.614, 3.913, 9.527], [-13.796, 10.426, 9.527], [-10.112, 5.942, 9.63], [-3.41, 5.942, 9.63], [-13.592, 12.456, 9.63], [-5.354, 6.828, 9.787], [1.348, 6.828, 9.787], [-12.056, 6.828, 9.787], [-8.824, 7.497, 9.957], [-2.122, 7.497, 9.957], [-15.526, 7.497, 9.957], [-4.056, 8.403, 10.126], [-0.578, 1.89, 10.127], [-10.76, 8.403, 10.124], [-7.099, 3.921, 10.219], [-0.396, 3.922, 10.221], [-10.578, 10.433, 10.219], [-7.299, 6.09, 10.561], [-0.597, 6.088, 10.563], [-14.001, 6.089, 10.558], [-8.586, 9.538, 10.79], [-5.106, 3.024, 10.788], [-15.29, 9.538, 10.79], [-9.033, 3.737, 11.157], [-2.332, 3.736, 11.158], [-12.514, 10.251, 11.157], [-5.109, 6.437, 11.812], [1.588, 6.432, 11.811], [-11.813, 6.438, 11.818], [-9.031, 7.259, 12.143], [-2.32, 7.26, 12.142], [-15.732, 7.257, 12.139], [-6.838, 4.182, 12.344], [-0.137, 4.18, 12.35], [-10.321, 10.693, 12.344], [-7.076, 6.328, 12.772], [-0.364, 6.329, 12.784], [-13.773, 6.328, 12.77], [-6.943, 8.364, 13.131], [-3.464, 1.852, 13.15], [-13.646, 8.364, 13.124], [-8.874, 9.245, 12.835], [-5.393, 2.735, 12.829], [1.31, 2.731, 12.833], [-8.792, 3.435, 13.116], [-2.089, 3.438, 13.116], [-12.27, 9.945, 13.115], [-10.792, 4.226, 13.384], [-4.088, 4.23, 13.376], [-14.272, 10.74, 13.375], [-3.918, 6.331, 13.393], [2.784, 6.318, 13.385], [-10.628, 6.321, 13.406], [-3.956, 8.556, 13.723], [-0.483, 2.035, 13.731], [-10.668, 8.552, 13.726], [-8.63, 5.386, 13.827], [-1.927, 5.386, 13.836], [-12.107, 11.898, 13.842], [-5.711, 6.224, 14.299], [0.999, 6.235, 14.31], [-12.429, 6.215, 14.306], [-9.876, 6.195, 16.954], [-8.277, 9.416, 16.855], [-11.947, 8.854, 16.808], [-15.572, 8.254, 16.893], [-10.256, 12.12, 16.533], [-14.016, 11.492, 16.953], [-17.612, 10.954, 16.83], [-21.249, 10.374, 16.892], [-15.991, 14.179, 16.487], [-19.579, 13.678, 16.895], [-6.32, 6.622, 16.656], [-4.74, 9.882, 16.898], [-7.916, 5.63, 19.616], [-6.342, 8.883, 19.646], [-9.941, 8.386, 19.605], [-13.513, 7.799, 19.594], [-8.325, 11.61, 19.598], [-11.922, 11.106, 19.599], [-15.586, 10.469, 19.651], [-19.205, 9.994, 19.627], [-13.993, 13.8, 19.587], [-17.504, 13.238, 19.54], [-21.211, 12.693, 19.591], [-19.61, 15.904, 19.642], [-10.001, 6.184, 22.313], [-8.39, 9.44, 22.313], [-12.01, 8.898, 22.313], [-15.629, 8.355, 22.313], [-10.398, 12.154, 22.313], [-14.018, 11.611, 22.313], [-17.638, 11.069, 22.313], [-21.257, 10.526, 22.313], [-16.027, 14.325, 22.313], [-19.646, 13.782, 22.313], [-6.381, 6.726, 22.313], [-4.77, 9.983, 22.313], [-8.125, 5.46, 25.072], [-6.514, 8.717, 25.072], [-10.134, 8.174, 25.072], [-13.753, 7.631, 25.072], [-8.522, 11.43, 25.072], [-12.142, 10.888, 25.072], [-15.762, 10.345, 25.072], [-19.381, 9.802, 25.072], [-14.15, 13.602, 25.072], [-17.77, 13.059, 25.072], [-21.39, 12.516, 25.072], [-19.779, 15.773, 25.072]]}, "structure_relaxed_by_DFT": {"cell_angstrom": [[3.222, 6.513, 0.0], [-16.884, 6.513, 0.0], [0.0, 0.0, 30.571]], "elements": ["O", "O", "O", "O", "O", "O", "O", "O", "O", "Hf", "Hf", "Hf", "O", "O", "O", "Hf", "Hf", "Hf", "Hf", "Hf", "Hf", "O", "O", "O", "Hf", "Hf", "Hf", "O", "O", "O", "O", "O", "O", "O", "O", "O", "O", "O", "O", "O", "O", "O", "O", "O", "O", "Hf", "Hf", "Hf", "O", "O", "O", "Hf", "Hf", "Hf", "Hf", "Hf", "Hf", "O", "O", "O", "Hf", "Hf", "Hf", "O", "O", "O", "O", "O", "O", "O", "O", "O", "O", "O", "O", "O", "O", "O", "O", "O", "O", "Hf", "Hf", "Hf", "O", "O", "O", "Hf", "Hf", "Hf", "Hf", "Hf", "Hf", "O", "O", "O", "Hf", "Hf", "Hf", "O", "O", "O", "O", "O", "O", "O", "O", "O", "Tl", "Tl", "Tl", "Tl", "Tl", "Tl", "Tl", "Tl", "Tl", "Tl", "Tl", "Tl", "Tl", "Tl", "Tl", "Tl", "Tl", "Tl", "Tl", "Tl", "Tl", "Tl", "Tl", "Tl", "Tl", "Tl", "Tl", "Tl", "Tl", "Tl", "Tl", "Tl", "Tl", "Tl", "Tl", "Tl", "Tl", "Tl", "Tl", "Tl", "Tl", "Tl", "Tl", "Tl", "Tl", "Tl", "Tl", "Tl"], "positions_angstrom": [[-8.479, 8.103, 5.5], [-1.777, 8.103, 5.5], [-15.182, 8.103, 5.5], [-5.531, 8.955, 5.941], [-2.051, 2.442, 5.941], [-12.233, 8.955, 5.941], [-10.218, 5.781, 6.031], [-3.516, 5.781, 6.031], [-13.698, 12.294, 6.031], [-3.534, 8.015, 6.378], [-0.054, 1.502, 6.378], [-10.236, 8.015, 6.378], [-6.609, 3.618, 6.38], [0.093, 3.618, 6.38], [-10.089, 10.131, 6.38], [-8.599, 4.388, 6.647], [-1.897, 4.388, 6.647], [-12.079, 10.902, 6.647], [-5.298, 5.097, 6.925], [1.404, 5.097, 6.925], [-12.0, 5.097, 6.925], [-7.236, 5.974, 6.684], [-0.534, 5.974, 6.684], [-13.938, 5.974, 6.684], [-7.126, 8.026, 6.936], [-3.646, 1.513, 6.936], [-13.828, 8.026, 6.936], [-7.328, 10.174, 7.434], [-3.848, 3.661, 7.434], [-14.03, 10.174, 7.434], [-5.13, 7.061, 7.64], [1.572, 7.061, 7.64], [-11.832, 7.061, 7.64], [-9.065, 7.959, 7.983], [-2.363, 7.959, 7.983], [-15.767, 7.959, 7.983], [-8.364, 4.091, 8.615], [-1.662, 4.091, 8.615], [-11.844, 10.605, 8.615], [-5.583, 4.788, 8.985], [1.119, 4.788, 8.985], [-12.285, 4.788, 8.985], [-6.85, 8.24, 9.221], [-3.37, 1.727, 9.221], [-13.552, 8.24, 9.221], [-7.094, 10.426, 9.527], [-3.614, 3.913, 9.527], [-13.796, 10.426, 9.527], [-10.112, 5.942, 9.63], [-3.41, 5.942, 9.63], [-13.592, 12.456, 9.63], [-5.354, 6.828, 9.787], [1.348, 6.828, 9.787], [-12.056, 6.828, 9.787], [-8.824, 7.497, 9.957], [-2.122, 7.497, 9.957], [-15.526, 7.497, 9.957], [-4.065, 8.402, 10.1], [-0.589, 1.888, 10.102], [-10.769, 8.403, 10.098], [-7.104, 3.915, 10.229], [-0.396, 3.914, 10.231], [-10.58, 10.428, 10.231], [-7.309, 6.086, 10.524], [-0.608, 6.083, 10.524], [-14.014, 6.086, 10.521], [-8.594, 9.538, 10.767], [-5.115, 3.024, 10.766], [-15.299, 9.537, 10.77], [-9.035, 3.74, 11.13], [-2.336, 3.738, 11.131], [-12.516, 10.262, 11.13], [-5.105, 6.376, 11.761], [1.592, 6.364, 11.763], [-11.814, 6.38, 11.765], [-9.05, 7.265, 12.102], [-2.345, 7.257, 12.099], [-15.759, 7.258, 12.105], [-6.844, 4.162, 12.321], [-0.145, 4.154, 12.327], [-10.326, 10.673, 12.324], [-7.073, 6.316, 12.746], [-0.368, 6.308, 12.754], [-13.772, 6.317, 12.746], [-6.938, 8.359, 13.015], [-3.464, 1.841, 13.012], [-13.64, 8.361, 12.98], [-8.88, 9.236, 12.843], [-5.402, 2.723, 12.826], [1.301, 2.718, 12.847], [-8.802, 3.426, 13.114], [-2.102, 3.414, 13.105], [-12.281, 9.935, 13.111], [-10.793, 4.219, 13.347], [-4.097, 4.208, 13.361], [-14.279, 10.723, 13.361], [-3.914, 6.325, 13.368], [2.781, 6.312, 13.369], [-10.626, 6.319, 13.382], [-4.001, 8.527, 13.642], [-0.544, 2.006, 13.653], [-10.71, 8.528, 13.652], [-8.635, 5.394, 13.762], [-1.94, 5.38, 13.768], [-12.114, 11.9, 13.779], [-5.726, 6.22, 14.229], [0.962, 6.228, 14.243], [-12.448, 6.232, 14.24], [-9.806, 6.233, 16.644], [-8.213, 9.547, 16.351], [-11.983, 8.747, 16.465], [-15.52, 8.284, 16.403], [-10.357, 12.038, 16.467], [-13.938, 11.564, 16.606], [-17.531, 11.011, 16.488], [-21.246, 10.554, 16.473], [-16.024, 14.306, 16.368], [-19.526, 13.744, 16.54], [-6.36, 6.771, 16.575], [-4.671, 9.951, 16.533], [-7.956, 5.541, 19.238], [-6.353, 8.893, 19.208], [-9.874, 8.394, 19.121], [-13.566, 7.747, 19.182], [-8.319, 11.593, 19.161], [-11.988, 10.96, 19.227], [-15.566, 10.443, 19.186], [-19.219, 9.93, 19.192], [-13.908, 13.795, 19.119], [-17.546, 13.174, 19.161], [-21.176, 12.646, 19.179], [-19.585, 15.87, 19.18], [-10.014, 6.174, 21.779], [-8.403, 9.43, 21.779], [-12.022, 8.888, 21.779], [-15.642, 8.345, 21.779], [-10.411, 12.144, 21.779], [-14.031, 11.601, 21.779], [-17.65, 11.059, 21.779], [-21.27, 10.516, 21.779], [-16.039, 14.315, 21.779], [-19.659, 13.772, 21.779], [-6.394, 6.716, 21.779], [-4.783, 9.973, 21.779], [-8.138, 5.45, 24.538], [-6.527, 8.707, 24.538], [-10.146, 8.164, 24.538], [-13.766, 7.621, 24.538], [-8.535, 11.42, 24.538], [-12.155, 10.878, 24.538], [-15.774, 10.335, 24.538], [-19.394, 9.792, 24.538], [-14.163, 13.592, 24.538], [-17.783, 13.049, 24.538], [-21.402, 12.506, 24.538], [-19.791, 15.763, 24.538]]}, "run_times": ["search of a film's placings with PET-MAD (156 atoms): 138 s on 16 vCPUs (AMD EPYC).", "r²SCAN+rVV10 relaxation of a slab, 5 runs (48 to 156 atoms): 57 to 1,272 s each on 16 vCPUs (AMD EPYC, Intel Xeon).", "r²SCAN+rVV10 levels of a slab (156 atoms): 194 s on 16 vCPUs (AMD EPYC)."]}